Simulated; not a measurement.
{"step": "PH3* → PH2* + H*", "face": "δ-Ni₂Si(100)", "about": "Part of a network of reactions for the thermal atomic layer deposition of Ni2Si on itself. The slab was cut from the crystal at rev-vdW-DF2's lattice (a = 5.016, b = 3.715, c = 7.040 Å), and is 6.9 Å thick, with its lowest 44% of atoms held and Ni outermost. In rev-vdW-DF2 it had the lowest surface energy, by only 1 to 3%, of 57 endings of 9 low-index faces that aren't polar, each in its smallest cell, at chemical potentials midway between those of the film's equilibria with its two neighbouring solids. In rev-vdW-DF2's tests of this slab with Cl, CO and an adatom, a finer k-mesh than the energies' moved an energy of adsorption by up to 0.007 eV (0.5%), a wider cell (where the site was the same) by 0.009 eV (0.7%), and more held layers by 0.07 eV (5.0%), where the percentages are of those energies' mean size. The film is taken to be this form of the crystal, though it may grow in another, or be amorphous.", "method": "Plane-wave PAW DFT in our DFT code. rev-vdW-DF2 made the structures and vibrations, from starts that learned potentials proposed, and r²SCAN+rVV10, optB88-vdW and RPBE are single points on those structures. optB88-vdW is close kin to rev-vdW-DF2, so their agreement shows little, and RPBE has no dispersion, so it binds large fragments too weakly. A star marks what is adsorbed. Each fragment is alone in its cell on a clean face, where a film that grows is crowded and rough. Energies are electronic, with no zero-point energy unless they say so. The slab is Ni48Si24, with its lowest 32 atoms held, in a cell of 1.05 nm² by 22.5 Å, with a dipole correction. Its k-mesh is 2×2 shifted for structures and 3×3 for energies, which are extrapolated from a Gaussian smearing of 0.2 eV. Each energy had a search for lower electronic states. rev-vdW-DF2's also tested for a magnet, and the other methods have spin only where it found one. Wavenumbers are with the slab held still, so by the reduced mass the stretch of a bond to one of its atoms is too low, by up to about half where that atom is much the lighter. Reactants and products are each at their lowest found, and apart, from runs that aren't among those timed here. Free molecules and solids were relaxed in rev-vdW-DF2 too, in cells and meshes of their own, and each method has one cutoff for them and the slab. Atoms count as bonded within 1.22 times the sum of their covalent radii plus 0.1 Å, and hollows of different stacking aren't told apart.", "search": "The learned potential PET-MAD began 18 scans and 40 guesses with the bonds half made, and refined the lowest, which it also tried at 24 other places. Another learned potential climbed from 32 copies of the lowest tops. DFT tried 3 of the lowest paths, and a lower one may exist. Moves between sites and conformers are taken to be faster than the step. One calculator jumped between all these structures, which is the likely cause of any warning on its trajectory's energy.", "known_errors": ["Against 15 barriers of small molecules on Ru, Rh, Ir and NiAl, derived from measurements (three are those of functionals that match molecular beams, one of them RPBE), the mean absolute error was 0.41 eV (46% of the mean size) in rev-vdW-DF2, 0.50 (55%) in r²SCAN+rVV10, 0.35 (39%) in optB88-vdW and 0.16 (18%) in RPBE. On average rev-vdW-DF2 put the 7 from the gas 0.56 eV (77%) too low, the 5 splittings on the surface 0.29 eV (31%) too low and the 3 recombinations 0.28 eV (22%) too high. In rev-vdW-DF2, 29 differences between them of over 0.2 eV (0.87 on average) were 58% off, and 86% had the right sign. So rev-vdW-DF2 missed our pass mark (0.2 eV and 25%, with differences under 50% off and 85% right in sign). RPBE met it. Trends between faces are barely tested. No measured case had a halogen, a precursor or a large ligand, or was on Mo or a silicide.", "A random 162 steps were searched again on PET-MAD alone, about three times as hard and from another seed. In rev-vdW-DF2 its top was over 0.1 eV lower (about 14% of a typical barrier) in 24, and that much higher in 11. Only 10 of the lower ones were converged saddles that lead to the products, and those were at most 0.5 eV lower.", "As a test of the program alone, VASP made r²SCAN+rVV10 single points on the same structures for 1099 steps of smaller fragments without spin. Its barriers differed from our DFT code's by a mean 0.004 eV (0.6% of their mean size), and by at most 0.03."], "outcome": "The top is a saddle that was converged on DFT's forces, with a negative curvature along its mode. DFT relaxations from its two sides gave the structures before and after it. Those could stop at 0.05 eV/Å, so either may be a shelf and no true minimum.", "top_above_the_reactants_eV": {"rev-vdW-DF2": 0.12, "r²SCAN+rVV10": 0.06, "optB88-vdW": 0.23, "RPBE": 0.25, "range": "0.19 eV, 115% of their mean size (0.17 eV without RPBE)"}, "top_above_the_free_molecule_eV": {"rev-vdW-DF2": -1.41, "r²SCAN+rVV10": -1.65, "optB88-vdW": -1.28, "RPBE": -0.83, "range": "0.82 eV, 63% of their mean size (0.37 eV without RPBE)", "signs": "agree"}, "reaction_energy_eV": {"rev-vdW-DF2": -0.4, "r²SCAN+rVV10": -0.49, "optB88-vdW": -0.28, "RPBE": -0.27, "range": "0.22 eV, 61% of their mean size (0.21 eV without RPBE)", "signs": "agree"}, "rates": {"about": "By transition-state theory, at kT/h over the highest in free energy of the top and the two sides, with no tunnelling, diffusion or count of equivalent paths. Where two fragments meet, a constant is per site, and is to be multiplied by both coverages. The adsorbate's atoms vibrate harmonically on a rigid slab, with imaginary modes and those under 50 cm⁻¹ raised to that, which understates the entropy of what is loosely bound.", "°C": [200, 300, 400], "forward": {"rev-vdW-DF2_zero_point_change_to_the_top_eV": -0.09, "rev-vdW-DF2_prefactor_over_the_top_at_300_°C_per_s": "8.2e+11", "log10_rate_constant_per_s": {"rev-vdW-DF2": [11.6, 11.6, 11.7], "r²SCAN+rVV10": [12.2, 12.2, 12.2], "optB88-vdW": [10.4, 10.7, 10.9], "RPBE": [10.1, 10.5, 10.7], "range": [2.1, 1.7, 1.5], "range_without_RPBE": [1.8, 1.5, 1.3]}}, "backward": {"rev-vdW-DF2_zero_point_change_to_the_top_eV": -0.02, "rev-vdW-DF2_prefactor_over_the_top_at_300_°C_per_s": "1.0e+13", "log10_rate_constant_per_s": {"rev-vdW-DF2": [7.5, 8.5, 9.2], "r²SCAN+rVV10": [7.3, 8.4, 9.1], "optB88-vdW": [7.6, 8.6, 9.3], "RPBE": [7.5, 8.5, 9.2], "range": [0.3, 0.2, 0.2], "range_without_RPBE": [0.3, 0.2, 0.2]}}, "from_the_gas": {"about": "Of an ideal gas that is trapped at every collision, and then either leaves or takes this step, on 15 sites a nm².", "collisions_per_site_and_s_at_10_Pa": [14000.0, 13000.0, 12000.0], "log10_chance_per_collision": {"rev-vdW-DF2": [0.0, 0.0, 0.0], "r²SCAN+rVV10": [0.0, 0.0, 0.0], "optB88-vdW": [0.0, 0.0, 0.0], "RPBE": [0.0, 0.0, 0.0], "range": [0.0, 0.0, 0.0], "range_without_RPBE": [0.0, 0.0, 0.0]}}}, "in_rev-vdW-DF2": {"apart": {"PH3*": "P to 1 Ni", "H*": "H to 2 Ni", "PH2*": "P to 2 Ni and 1 Si"}, "along_the_path": {"before": {"eV_against_the_top_on_the_structures_mesh": -0.08, "parting_P1–H3_Å": 1.61, "bonded": "P to 2 Ni; H to 1 Ni"}, "top": {"eV_against_the_top_on_the_structures_mesh": 0.0, "parting_P1–H3_Å": 2.25, "bonded": "P to 2 Ni; H to 1 Ni"}, "after": {"eV_against_the_top_on_the_structures_mesh": -0.1, "parting_P1–H3_Å": 3.1, "bonded": "P to 2 Ni; H to 1 Ni and 1 Si"}}, "at_the_top": {"bonds_to_the_slab_Å": {"P1–Ni(s)": [2.16, 2.17], "H3–Ni(s)": [1.49]}, "own_bonds_Å": {"P1–H2": 1.42, "P1–H4": 1.42}, "bader_charge_e": -0.05, "bader_charges_e": {"P1": 0.97, "H2": -0.45, "H3": -0.12, "H4": -0.45}, "work_function_eV": {"clean": 4.95, "with_it": 4.65}, "d_band_centre_of_the_bonded_atoms_when_clean_eV": -1.48, "largest_move_of_a_slab_atom_Å": 0.29, "wavenumbers_cm-1": "262i 88 223 287 323 476 558 588 1072 1879 2321 2338", "structure_Å": "P1 0.00 0.00 1.57; H2 -0.76 0.78 2.48; H3 -1.55 -1.63 1.51; H4 0.82 -0.71 2.48; Ni(s) 0.61 0.65 -0.40; Ni(s) -1.13 -1.19 0.15"}}, "notes": ["No barrier was sought between the gas and its adsorbed state."], "run_times": ["a search for a fragment's poses with the learned potential PET-MAD (76 atoms): 123 s on 16 vCPUs (AMD EPYC).", "a search for a step's saddles with the learned potential PET-MAD (76 atoms): 877 s on 16 vCPUs (AMD EPYC).", "rev-vdW-DF2 search for a saddle and its ends in our DFT code, with the learned potential PET-MAD choosing the steps, 2 runs (76 atoms): 561 to 1,972 s each on 16 vCPUs (AMD EPYC, Intel Xeon).", "rev-vdW-DF2 relaxation of a slab in our DFT code (72 atoms): 23 s on 16 vCPUs (AMD EPYC).", "rev-vdW-DF2 single point on a slab in our DFT code, with a search for lower electronic states, 3 runs (72 to 76 atoms): 21 to 234 s each on 16 vCPUs (AMD EPYC).", "r²SCAN+rVV10 single point on a slab in our DFT code, with a search for lower electronic states, 2 runs (72 to 76 atoms): 89 to 120 s each on 16 vCPUs (AMD EPYC).", "optB88-vdW single point on a slab in our DFT code, with a search for lower electronic states, 2 runs (72 to 76 atoms): 32 to 44 s each on 16 vCPUs (AMD EPYC).", "RPBE single point on a slab in our DFT code, with a search for lower electronic states, 2 runs (72 to 76 atoms): 26 to 100 s each on 16 vCPUs (AMD EPYC, Intel Xeon).", "searches for saddles and their ends with a learned potential, and not DFT (76 atoms): 18 s on one shared H100.", "rev-vdW-DF2 force constants of an adsorbate by finite differences in our DFT code (76 atoms): 279 s on 16 vCPUs (AMD EPYC)."]}